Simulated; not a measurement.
{"film": "amorphous In–Ga–Zn oxide (In:Ga:Zn = 1:1:4)", "defect": "one N in place of an O", "method": "Plane-wave PAW DFT in our DFT code, at the one k-point (¼, ¼, ¼) and at the film's own fixed lattice. r²SCAN found the structures, with the middle of a smooth cutoff at 330 eV in the searches and then at 540 eV. HSE06, DD-PBE0 and HISS are single points at those structures, at 510 eV. DD-PBE0 has 1/ε∞ = 0.272 of exact exchange, by the film's calculated ε∞, and HISS is a double range-separated hybrid. An even number of electrons was relaxed without spin, and then tested for a lower magnetic state in r²SCAN, but not in the hybrids. \"HSE06, relaxed\" is no single point, but has each structure converged again in HSE06. At each charge DFT relaxed starting structures about the site. Where a first round of those gave a form of the wanted sort, with an even number of electrons, a learned potential proposed more. The lowest form of that sort was taken, which needn't be the lowest in the cell. Where hops were searched, it then settled, step by step, into any lower minimum that it reaches with its charge kept, either over less than 0.2 eV or, if that minimum is no hop away, by a way no higher than its lowest hop. The film wasn't annealed about it. At −1 it's the ion N³⁻ at the chosen O's site, or within 2.5 Å of it. At 0 that N has one hole, and at +1 it's bonded to a neighbouring O, wherever the two then lie. A lone N with two holes, or one that is bonded to several O, wasn't searched. A single hole counts as trapped if two atoms have at least 0.45 of its spin in r²SCAN, by Hirshfeld's moments. r²SCAN tends to spread a hole, and to distort the film too little about it. It may find none where a hybrid would, and the hybrids' single points may bind one too weakly. That, or a missed form, would make the correlation energy U too low. A formation energy has the Fermi level at the same method's conduction edge, counts N from ½N₂ and O from ½O₂ at rest, and has Kumagai and Oba's correction for a charge's images. A level (q/q′) is the Fermi level at which those charges' lowest forms tie. Unless they say otherwise, levels are counted from the same method's conduction edge in the perfect cell, with its atoms at rest, so a positive one is in the band. The valence edge is that cell's highest filled level, and a level under it means that the holes would rather be in the band. Two charges' forms may lie at different places, and what is calculated from both then includes the energy of that move. A site that has no such form, as one that traps nothing, has no value. Two sites that lead to one form count once. Each quantity is over the sites that have it in all the methods shown, if there are at least four, and a method that lacks over a fifth of its sites isn't shown. Any groups are by the metals about the defect's anion, or for a level or a filling about the O that was taken out.", "film's_making": "The film is modelled by 6 cubic, periodic and stoichiometric cells of 156 atoms, with no surface and no hydrogen of their own. A learned potential cooled each from a melt, at 10 K/ps from 1,900 to 700 K, at no pressure. 2 more of this film's cells were dropped for beginning to crystallise. r²SCAN relaxed the cells to zero pressure, though a cube keeps a shear stress of about 1 GPa, and aged them: it put a vacancy (neutral, and +2) or a proton at each O, or a hydride beside each metal atom, relaxed, undid that and relaxed again, and kept any form that was over 0.04 eV lower with no O–O or metal–metal bond. A wider search can still find lower ones. A sputtered or ALD film isn't made so, and its structure may differ.", "known_errors": {"levels": "At 30 sites of ten such defects in three compositions, r²SCAN's search was repeated with up to twice the starts and other random shakes. Of their 55 forms, 51 kept their energy within 0.05 eV. The other four differed by 0.3 to 0.5 eV (20 to 35% of r²SCAN's mean gap), two each way, so a search can miss a lower form. In cells four times as large, relaxed again in r²SCAN at the lower cutoff and with no new search, 55 formation energies moved by 0.13 eV, and 39 levels by 0.12 (root mean squares; both about 9% of that gap). Those of charged added O, of two holes and of two trapped electrons moved by up to 0.5. At the same structures, 16 r²SCAN levels differed in VASP by 0.04 eV, and 47 formation energies by 0.08 (root mean squares; 3 and 6% of that gap). From each method's conduction edge, 27 two-electron levels of added O, and of N, F or Cl in an O's place, lay on average 0.60 eV higher in r²SCAN than in the RPA with G₀W₀'s edge, and 0.42 higher in HSE06 (20 and 14% of G₀W₀'s gap). DD-PBE0's and HISS's differed from the RPA's by 2 and 4% of it (root mean squares)."}, "lab_check": {"levels": "No energy or level of this defect in an amorphous film was compared with a measurement, so those and their trends with composition are unchecked. In crystals, the enthalpies of making Zn₃N₂, GaN and InN from their metals' oxides and N₂, with O₂ given off, were compared with measured ones, at 298 K and with r²SCAN's harmonic modes. HSE06's were 8% too low (0.39 eV for each N; a root mean square), which misses our bar of 0.2 eV, DD-PBE0's 8%, r²SCAN's 6% and HISS's 3%. HSE06's changes between metals were off by 22% of the measured changes, within our bar of 50%. In crystalline ZnO, the (0/−1) level's depth under the conduction edge was compared with a measured optical threshold. HSE06's was 45% too shallow (0.95 eV), which misses our bar of 0.3 eV, r²SCAN's 72%, DD-PBE0's 30% and HISS's 27%, though a threshold can overstate a level's depth. There HSE06 puts most of the neutral form's hole on N, as is observed. The level's change between oxides is unchecked. HSE06's gap of amorphous InGaZnO₄ is 21% under measured ones, and DD-PBE0's and HISS's are 8 to 9% over."}, "density_g/cm³": 5.7, "sites": "12 in 6 cells, each an O that was chosen at random, apart from its cell's others", "of_which_are_in_a_lower_form_of_their_cell,_to_which_the_defect_led,_and_needn't_be_typical": 1, "mean_gap_eV": {"r²SCAN": 1.2, "HSE06": 2.36, "DD-PBE0": 3.27, "HISS": 3.26, "HSE06, relaxed": 2.41}, "sites_with_a_form_from_r²SCAN's_search,_by_charge": {"+1": 12, "0": 12, "−1": 12}, "sites_with_both_even_charges,_by_the_stablest_at_the_conduction_edge": {"r²SCAN": {"−1": 11, "0": 1}, "HSE06": {"−1": 11, "0": 1}, "DD-PBE0": {"−1": 12}, "HISS": {"−1": 12}, "HSE06, relaxed": {"−1": 11, "0": 1}}, "the level (+1/−1) from the conduction edge, in eV": {"sites": 12, "mean": {"r²SCAN": -0.59, "HSE06": -0.79, "DD-PBE0": -1.18, "HISS": -1.17, "HSE06, relaxed": -0.81}, "standard_deviation": {"r²SCAN": 0.2, "HSE06": 0.22, "DD-PBE0": 0.22, "HISS": 0.25, "HSE06, relaxed": 0.22}, "least": {"r²SCAN": -0.86, "HSE06": -1.14, "DD-PBE0": -1.55, "HISS": -1.63, "HSE06, relaxed": -1.16}, "most": {"r²SCAN": -0.12, "HSE06": -0.3, "DD-PBE0": -0.68, "HISS": -0.66, "HSE06, relaxed": -0.33}}, "the level (+1/0) from the conduction edge, in eV": {"sites": 12, "mean": {"r²SCAN": -0.83, "HSE06": -0.88, "DD-PBE0": -1.29, "HISS": -1.42, "HSE06, relaxed": -0.9}, "standard_deviation": {"r²SCAN": 0.4, "HSE06": 0.43, "DD-PBE0": 0.44, "HISS": 0.51, "HSE06, relaxed": 0.43}, "least": {"r²SCAN": -1.57, "HSE06": -1.73, "DD-PBE0": -2.17, "HISS": -2.46, "HSE06, relaxed": -1.75}, "most": {"r²SCAN": -0.1, "HSE06": -0.15, "DD-PBE0": -0.56, "HISS": -0.7, "HSE06, relaxed": -0.17}}, "the level (0/−1) from the conduction edge, in eV": {"sites": 12, "mean": {"r²SCAN": -0.34, "HSE06": -0.69, "DD-PBE0": -1.06, "HISS": -0.93, "HSE06, relaxed": -0.72}, "standard_deviation": {"r²SCAN": 0.29, "HSE06": 0.33, "DD-PBE0": 0.33, "HISS": 0.36, "HSE06, relaxed": 0.33}, "least": {"r²SCAN": -0.67, "HSE06": -1.08, "DD-PBE0": -1.46, "HISS": -1.36, "HSE06, relaxed": -1.1}, "most": {"r²SCAN": 0.39, "HSE06": 0.12, "DD-PBE0": -0.24, "HISS": -0.06, "HSE06, relaxed": 0.1}}, "the level (+1/−1) over the valence edge, in eV": {"sites": 12, "mean": {"r²SCAN": 0.61, "HSE06": 1.58, "DD-PBE0": 2.1, "HISS": 2.08, "HSE06, relaxed": 1.6}, "standard_deviation": {"r²SCAN": 0.19, "HSE06": 0.2, "DD-PBE0": 0.2, "HISS": 0.23, "HSE06, relaxed": 0.2}, "least": {"r²SCAN": 0.3, "HSE06": 1.19, "DD-PBE0": 1.69, "HISS": 1.58, "HSE06, relaxed": 1.2}, "most": {"r²SCAN": 1.01, "HSE06": 1.97, "DD-PBE0": 2.49, "HISS": 2.48, "HSE06, relaxed": 1.99}}, "the level (+1/0) over the valence edge, in eV": {"sites": 12, "mean": {"r²SCAN": 0.36, "HSE06": 1.49, "DD-PBE0": 1.98, "HISS": 1.84, "HSE06, relaxed": 1.52}, "standard_deviation": {"r²SCAN": 0.37, "HSE06": 0.41, "DD-PBE0": 0.42, "HISS": 0.49, "HSE06, relaxed": 0.41}, "least": {"r²SCAN": -0.32, "HSE06": 0.69, "DD-PBE0": 1.15, "HISS": 0.86, "HSE06, relaxed": 0.71}, "most": {"r²SCAN": 1.04, "HSE06": 2.12, "DD-PBE0": 2.61, "HISS": 2.44, "HSE06, relaxed": 2.15}}, "the level (0/−1) over the valence edge, in eV": {"sites": 12, "mean": {"r²SCAN": 0.85, "HSE06": 1.67, "DD-PBE0": 2.21, "HISS": 2.33, "HSE06, relaxed": 1.69}, "standard_deviation": {"r²SCAN": 0.31, "HSE06": 0.33, "DD-PBE0": 0.34, "HISS": 0.37, "HSE06, relaxed": 0.33}, "least": {"r²SCAN": 0.53, "HSE06": 1.3, "DD-PBE0": 1.84, "HISS": 1.88, "HSE06, relaxed": 1.32}, "most": {"r²SCAN": 1.64, "HSE06": 2.54, "DD-PBE0": 3.08, "HISS": 3.25, "HSE06, relaxed": 2.55}}, "the correlation energy U, which is the second electron's level less the first's, in eV": {"sites": 12, "mean": {"r²SCAN": 0.49, "HSE06": 0.19, "DD-PBE0": 0.23, "HISS": 0.48, "HSE06, relaxed": 0.18}, "standard_deviation": {"r²SCAN": 0.57, "HSE06": 0.63, "DD-PBE0": 0.64, "HISS": 0.73, "HSE06, relaxed": 0.63}, "least": {"r²SCAN": -0.2, "HSE06": -0.61, "DD-PBE0": -0.6, "HISS": -0.48, "HSE06, relaxed": -0.62}, "most": {"r²SCAN": 1.96, "HSE06": 1.85, "DD-PBE0": 1.93, "HISS": 2.39, "HSE06, relaxed": 1.84}}, "the formation energy at charge +1, in eV": {"sites": 12, "mean": {"r²SCAN": 5.34, "HSE06": 5.52, "DD-PBE0": 5.95, "HISS": 6.14, "HSE06, relaxed": 5.53}, "standard_deviation": {"r²SCAN": 0.31, "HSE06": 0.37, "DD-PBE0": 0.39, "HISS": 0.49, "HSE06, relaxed": 0.37}, "least": {"r²SCAN": 4.8, "HSE06": 4.93, "DD-PBE0": 5.36, "HISS": 5.54, "HSE06, relaxed": 4.95}, "most": {"r²SCAN": 5.8, "HSE06": 6.12, "DD-PBE0": 6.57, "HISS": 6.96, "HSE06, relaxed": 6.14}}, "the formation energy at charge 0, in eV": {"sites": 12, "mean": {"r²SCAN": 4.5, "HSE06": 4.65, "DD-PBE0": 4.66, "HISS": 4.73, "HSE06, relaxed": 4.64}, "standard_deviation": {"r²SCAN": 0.18, "HSE06": 0.18, "DD-PBE0": 0.18, "HISS": 0.19, "HSE06, relaxed": 0.17}, "least": {"r²SCAN": 4.23, "HSE06": 4.4, "DD-PBE0": 4.41, "HISS": 4.49, "HSE06, relaxed": 4.39}, "most": {"r²SCAN": 4.75, "HSE06": 4.93, "DD-PBE0": 4.96, "HISS": 5.08, "HSE06, relaxed": 4.92}}, "the formation energy at charge −1, in eV": {"sites": 12, "mean": {"r²SCAN": 4.16, "HSE06": 3.95, "DD-PBE0": 3.6, "HISS": 3.8, "HSE06, relaxed": 3.92}, "standard_deviation": {"r²SCAN": 0.3, "HSE06": 0.33, "DD-PBE0": 0.34, "HISS": 0.38, "HSE06, relaxed": 0.33}, "least": {"r²SCAN": 3.8, "HSE06": 3.58, "DD-PBE0": 3.22, "HISS": 3.3, "HSE06, relaxed": 3.54}, "most": {"r²SCAN": 4.63, "HSE06": 4.52, "DD-PBE0": 4.17, "HISS": 4.44, "HSE06, relaxed": 4.49}}, "the energy of filling the same site's vacancy from ½N₂, from charge 0 to −1, with electrons at the conduction edge, in eV": {"sites": 9, "mean": {"r²SCAN": 0.44, "HSE06": 0.39, "DD-PBE0": -0.04, "HISS": -0.26, "HSE06, relaxed": 0.36}, "standard_deviation": {"r²SCAN": 0.54, "HSE06": 0.59, "DD-PBE0": 0.6, "HISS": 0.66, "HSE06, relaxed": 0.59}, "least": {"r²SCAN": -0.31, "HSE06": -0.44, "DD-PBE0": -0.88, "HISS": -1.19, "HSE06, relaxed": -0.47}, "most": {"r²SCAN": 1.15, "HSE06": 1.13, "DD-PBE0": 0.71, "HISS": 0.63, "HSE06, relaxed": 1.11}, "note": "Those that have it needn't be typical."}, "the energy of filling the same site's vacancy from ½N₂, from charge +2 to −1, with electrons at the conduction edge, in eV": {"sites": 9, "mean": {"r²SCAN": 0.45, "HSE06": -0.07, "DD-PBE0": -1.25, "HISS": -1.31, "HSE06, relaxed": -0.15}, "standard_deviation": {"r²SCAN": 0.5, "HSE06": 0.51, "DD-PBE0": 0.51, "HISS": 0.54, "HSE06, relaxed": 0.5}, "least": {"r²SCAN": -0.22, "HSE06": -0.73, "DD-PBE0": -1.93, "HISS": -2.06, "HSE06, relaxed": -0.8}, "most": {"r²SCAN": 1.21, "HSE06": 0.72, "DD-PBE0": -0.43, "HISS": -0.36, "HSE06, relaxed": 0.64}, "note": "Those that have it needn't be typical."}}